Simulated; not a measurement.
{"formula": "VF5", "space_group": "P2_12_12_1", "property": "band gap under pressure", "method": {"name": "r²SCAN+rVV10, from cells of slightly less and more volume with the shape and atoms relaxed, at 0 K", "program": "dft", "known_error": "In our tests of r²SCAN on nine mostly stiff crystals without moments, the gap's dE/d ln V was on average 1.0 eV from the measured one and its dE/dP 7 meV per GPa, though a soft crystal's error per GPa can be many times that."}, "notes": ["Its molecules, chains or layers are only weakly bound to one another, so the modulus, and any slope per GPa, is rough.", "The remaining notes are on the crystal's structure and ground state.", "The gap of a halide in r²SCAN+rVV10 is typically 25 to 35% too narrow, by our tests."], "caution": "Some of these results are doubtful; see the notes after them.", "structure": {"cell": {"a": 4.721, "b": 5.187, "c": 12.226}, "sites": [["V", "4a", 0.2781, 0.1272, 0.3934], ["F", "4a", 0.0308, 0.814, 0.0382], ["F", "4a", 0.1307, 0.8644, 0.4582], ["F", "4a", -0.0998, 0.5936, 0.2265], ["F", "4a", -0.0797, 0.0299, 0.8559], ["F", "4a", 0.0946, 0.5672, 0.8642]], "relaxed_in": "r²SCAN+rVV10", "starting_structure": "a calculated one from the Materials Project"}, "values": {"gap_slope_with_pressure_meV_per_GPa": 30.4, "gap_slope_with_log_volume_eV": -0.47, "least_direct_gap_slope_with_log_volume_eV": -0.48, "hydrostatic_bulk_modulus_GPa": 15.3}, "ground_state": {"method": "r²SCAN+rVV10", "program": "dft", "energy_above_hull_meV_per_atom": 0, "band_gap_eV": 3.46, "magnetic_order": "none"}, "notes_on_the_results": {"notes": ["With 2% less and more volume (steps of 0.02 in ln V), and the shape and atoms relaxed, the pressure changes by +0.34 and −0.28 GPa, which is a bulk modulus of 15.3 GPa. Each 1% of volume changes a by 0.30%, b by 0.34% and c by 0.37%.", "The r²SCAN+rVV10 gap changes by +8 meV when squeezed and by −10 meV when stretched, so dE/d ln V is −0.47 eV and dE/dP is 30.4 meV per GPa.", "The gap stays direct, so the least direct gap has nearly the same slope.", "A slope of under 1 eV in the volume is within the method's error, so even its sign is unsure.", "The remaining notes are on the crystal's structure and ground state.", "The crystal's relaxation moved far from the starting structure."]}, "run_times": {"this_property": ["r²SCAN+rVV10 relaxation in a fixed cell, 8 runs (24 atoms, 144 k-points): from 24 s (1 step) to 55 s (5 steps) on 16 vCPUs (Intel Xeon), summing to 5.2 min.", "r²SCAN+rVV10 single point with band energies, 3 runs (24 atoms, 32 k-points, bands at 36 k-points): 8 to 14 s each on 16 vCPUs, summing to 33 s.", "Together these used 92 vCPU-minutes."]}}